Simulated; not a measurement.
{"formula": "CoRhAsO6", "space_group": "P-31c", "property": "magnetic ground state among collinear orders", "method": {"name": "r²SCAN+U (U = 2.3 eV on Co)", "program": "dft", "known_error": "On oxides and halides with a U in our tests, it told rightly whether a magnet has a net moment or is an antiferromagnet in 158 of 184, missed measured ordered moments by 0.3 μB on average, and gave an order to 10 of 11 that really have none. Its competing phases and elements may have used one too. Put on one zero, their energies agreed within 0.13 meV per atom in nine of ten, but about one magnetic run in fifty ended in another state."}, "notes": ["The moments are spins alone, and a site's is that within a sphere whose radius is about 0.4 of its atom's shortest bond. That holds only a third to three quarters of a 4d or 5d ion's spin."], "caution": "Some of these results are doubtful; see the notes after them.", "values": {"magnetic_order": "ferromagnetic", "kind_of_order_is_decided_in_this_method": false, "net_moment_μB_per_formula_unit": 5.0, "magnetisation_T": 0.63, "site_moments_μB": {"Co": 2.73, "Rh": 0.68, "O": 0.2}, "spin_polarisation_at_fermi_level_percent": -99, "whole_band_gap_of_the_insulating_spin_eV": 2.99, "list_of_orders": [{"order": "parallel spins", "energy_meV_per_magnetic_atom": 0}, {"order": "spins opposed in 1/4 of the Co–Rh pairs at 3.59 Å", "energy_meV_per_magnetic_atom": 2.6}, {"order": "spins opposed in half of the Co–Rh pairs at 3.59 Å", "energy_meV_per_magnetic_atom": 5.2}, {"order": "spins opposed in 3/4 of the Co–Rh pairs at 3.59 Å", "energy_meV_per_magnetic_atom": 14.0}, {"order": "Co opposed to Rh (spins opposed in all of the Co–Rh pairs at 3.59 Å)", "energy_meV_per_magnetic_atom": 20}]}, "structure": {"cell": {"a": 4.949, "c": 8.677}, "sites": [["Co", "2b", 0, 0, 0], ["Rh", "2c", "1/3", "2/3", 0.25], ["As", "2d", "2/3", "1/3", 0.25], ["O", "12i", 0.0184, 0.3606, 0.6342]], "relaxed_in": "r²SCAN+U (U = 2.3 eV on Co)", "starting_structure": "a calculated one from the Alexandria database"}, "ground_state": {"method": "r²SCAN+U", "program": "dft", "energy_above_hull_meV_per_atom": 78}, "notes_on_the_results": {"notes": ["By their coarse meshes of k-points, the list's energies can be several meV off.", "The polarisation is averaged over about 0.1 eV, and is negative since it favours the minority spin.", "The magnetic order is undecided, since the lowest states are too close to rank with confidence. One of them has opposed spins and no net moment, and the values are for another.", "This is the lowest state found from 13 collinear starts. The list's distances and energies, per Co or Rh atom, are from rougher runs with fewer k-points, on the structure relaxed from parallel spins. With the two compared states relaxed and with the full k-points, the best other state of short period lies 2.9 meV per Co or Rh atom higher. An order that turns over less often, as with two layers up and two down, lies closer to parallel spins, at +1.5 meV per Co or Rh atom with the full k-points, but isn't counted as the best other state. The list leaves out further states, from +22 up.", "The Co and Rh ions lie on a symmetry axis and, by a rough count from the net moment, may have their d level partly filled, and no run started from a Jahn–Teller distortion that alternates from ion to ion. So r²SCAN+U could have missed a gap that needs such a distortion, or an order of the orbitals or charges.", "The electrons with a U may settle in several states, and this is the lowest that a search found in this cell.", "It is a half-metal, with its gap in the majority spin.", "The crystal comes out as a metal with its U, which suits insulators: a U favours moments, and an order of charges or orbitals that would open a gap can be missed.", "The ground state leaves out spin–orbit coupling, which is strong on Rh, and can change or remove the moments, and with them the order and any gap."]}}